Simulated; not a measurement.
{"formula": "Ag2GeTe2S", "space_group": "Cmc2_1", "property": "relaxed structure and formation energy", "method": {"name": "r²SCAN+rVV10", "program": "dft", "known_error": "On compounds with a large volume per atom in our tests, it missed measured formation enthalpies by 0.06 eV per atom and volumes by 1.7% on average. Its competing phases and elements may have used any of our builds. Put on one zero, their energies agreed within 0.13 meV per atom in nine of ten, but about one magnetic run in fifty ended in another state."}, "notes": ["The values with spin–orbit coupling rest on a further run, with no atom moved. All the others leave it out.", "The hull is built from a list of measured and predicted phases of these elements, in the same method. Most of those were relaxed by a learned potential and then loosely by DFT, which in a few left the potential's cell as it was.", "In our tests the cohesive energies of 22 transition metals missed by 0.4 eV per atom on average, and a compound carries its elements' errors in proportion.", "The formation energy is relative to fcc Ag, diamond Ge, trigonal Te and orthorhombic S₈.", "Our list of phases has no other structure of this formula, so none was compared.", "r²SCAN+rVV10 puts Cu's and Ag's filled d levels too high, so such a compound's gap is typically 0.6 to 1.1 eV too narrow, and can close."], "caution": "Some of these results are doubtful; see the notes after them.", "structure": {"cell": {"a": 13.102, "b": 7.352, "c": 6.824}, "sites": [["Ag", "8b", 0.1386, 0.1679, 0], ["Ge", "4a", 0, 0.355, 0.4977], ["Te", "8b", 0.1633, 0.1932, 0.3988], ["S", "4a", 0, 0.3616, 0.8517]], "relaxed_in": "r²SCAN+rVV10", "before_relaxation": {"source": "a calculated one from the Alexandria database", "space_group": "Cmc2_1", "cell": {"a": 13.286, "b": 7.455, "c": 6.953}, "sites": [["Ag", "8b", 0.1438, 0.175, 0], ["Ge", "4a", 0, 0.3544, 0.4999], ["Te", "8b", 0.1619, 0.1869, 0.3977], ["S", "4a", 0, 0.3617, 0.855]]}}, "values": {"formation_energy_eV_per_atom": -0.094, "energy_above_hull_meV_per_atom": 59, "cohesive_energy_eV_per_atom": 3.17, "band_gap_eV": 0.24, "gap_is_direct": false, "least_direct_gap_eV": 0.47, "density_g_per_cm3": 5.82, "volume_Å3_per_atom": 27.39, "magnetic_order": "none", "formation_energy_with_spin_orbit_eV_per_atom": -0.09, "band_gap_with_spin_orbit_eV": 0.21, "least_direct_gap_with_spin_orbit_eV": 0.41, "dimensions_of_bonding": 3, "is_polar": true, "nearest_neighbours_Å": {"Ge–S": 2.31, "Ag–S": 2.52, "Ge–Te": 2.54}, "neighbours": {"Ag": "1 S at 2.52 Å and 3 Te (1 at 2.75, 1 at 2.76 and 1 at 2.87 Å) [AgSTe₃, with angles of 96 to 122°]", "Ge": "2 S at 2.31 and 2.42 Å and 2 Te at 2.54 Å [GeS₂Te₂ tetrahedron, angles 106 to 115°]", "Te": "1 Ge at 2.54 Å and 3 Ag (1 at 2.75, 1 at 2.76 and 1 at 2.87 Å)", "S": "2 Ge at 2.31 and 2.42 Å and 2 Ag at 2.52 Å"}, "shortest_distances_of_other_pairs_Å": {"Ag–Ag": 3.63, "Ag–Ge": 3.95}, "lowest_mixture_of_other_formulas": [{"formula": "Ag8GeTe6", "space_group": "Pna2_1", "share_of_atoms": 0.625, "formation_energy_eV_per_atom": -0.076, "structure_is_by_analogy": true}, {"formula": "GeS2", "space_group": "I-42d", "share_of_atoms": 0.25, "formation_energy_eV_per_atom": -0.399, "structure_is_from": "the Materials Project"}, {"formula": "GeTe", "space_group": "R-3m", "share_of_atoms": 0.083, "formation_energy_eV_per_atom": -0.069, "structure_is_from": "Alexandria"}, {"formula": "Te", "share_of_atoms": 0.042}], "energy_above_that_mixture_meV_per_atom": 59}, "notes_on_the_results": {"notes": ["DFT reaches this structure both by itself and after a learned potential has taken the relaxation's first steps. No distortion of lower symmetry was looked for, except any that an order of spins or orbitals brings, so the crystal may be unstable against one.", "With a gap as narrow as this crystal's, r²SCAN+rVV10 can put the wrong valley lowest, as it does in Ge.", "Through its 3 Te and 1 S, Ag shares corners with 7 Ag (Ag–S/Te–Ag 92 to 113°) and 5 Ge. Through its 2 Te and 2 S, Ge shares corners with 10 Ag and 2 Ge (Ge–S–Ge 117°).", "No moments survive from a start with parallel spins.", "The band gap is indirect, from a point near k = (1, 0.17, 0) to Γ. The least direct gap lies at Γ. Here k is in the reciprocal axes of the conventional cell.", "Spin–orbit coupling changes the gap by at most a third, and on average narrows the direct gaps by under a third of the least one, so the bands are taken not to be inverted by it."]}, "run_times": {"relaxation_and_ground_state": ["The learned potential PET-MAD, first guess at the structure, which DFT may not use (12 atoms): 12 s on 4 vCPUs (Intel Xeon).", "r²SCAN+rVV10 single point, 8 runs (12 atoms): from 6 s (36 k-points, light settings) to 36 s (36 k-points, spin-polarised, light settings) on 4 vCPUs, summing to 3.3 min.", "r²SCAN+rVV10 relaxation, 2 runs (12 atoms): 12 s (36 k-points, 6 steps) and 19 s (72 k-points, 7 steps) on 16 vCPUs (AMD EPYC).", "r²SCAN+rVV10 single point with band energies (12 atoms, 72 k-points, bands at 86 k-points): 12 s on 16 vCPUs (AMD EPYC).", "r²SCAN+rVV10 single point with band energies (12 atoms, 72 k-points, bands at 22 k-points): 18 s on 4 vCPUs (Intel Xeon 6975P-C).", "r²SCAN+rVV10+SOC single point with band energies, 2 runs (12 atoms, 36 k-points): 26 s (bands at 11 k-points) and 26 s (with a search for the band edges over many further k-points) on 16 vCPUs (AMD EPYC).", "Together these used 41 vCPU-minutes."]}}